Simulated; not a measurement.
{"formula": "MgCr2O6", "space_group": "Amm2", "property": "band gap", "method": {"name": "HSE06, without phonons or spin–orbit coupling", "program": "dft", "known_error": "In our tests on 44 magnetic insulators of 3d metals, HSE06 missed the measured gap, mostly an edge of absorption, by 0.7 eV on average, and was usually too wide."}, "notes": ["The least direct gap is taken within one spin.", "HSE06's band edges were sought on its k-mesh, at points where the ground state's bands lie at or near their edges, and where its own levels pointed to a narrower gap. So a place that symmetry doesn't fix is usually taken from those bands, and is only rough.", "Excitations within a partly filled d shell can absorb light far below this gap.", "Coordinates of k are in the reciprocal axes of the conventional cell.", "The remaining notes are on the crystal's structure and ground state.", "r²SCAN+U can choose the wrong magnetic order, or give one to a crystal that really has none."], "caution": "The crystal's structure or ground state is in some doubt; see the notes after the results.", "structure": {"cell": {"a": 5.06, "b": 5.399, "c": 9.589}, "sites": [["Mg", "2a", 0, 0, 0], ["Cr", "2a", 0, 0, 0.3749], ["Cr", "2b", 0.5, 0, 0.5066], ["O", "2a", 0, 0, 0.2071], ["O", "2b", 0.5, 0, 0.668], ["O", "8f", 0.2429, 0.2186, 0.4438]], "relaxed_in": "r²SCAN+U (U = 1 eV on Cr)", "starting_structure": "a calculated one from the Alexandria database"}, "values": {"band_gap_eV": 3.88, "gap_type": "indirect", "valence_top_at": "zone-boundary point k = (0, 0, 1)", "conduction_bottom_at": "near k = (0, 0.55, 0)", "least_direct_gap_eV": 3.93, "least_direct_gap_at": "near k = (0, 0.55, 0)", "sizes_of_the_largest_moments_within_atomic_spheres_μB": {"Cr": 0.87, "O": 0.15}}, "ground_state": {"method": "r²SCAN+U", "program": "dft", "energy_above_hull_meV_per_atom": 84, "band_gap_eV": 2.35, "magnetic_order": "ferromagnetic", "kind_of_order_is_decided_in_this_method": false}, "notes_on_the_results": {"notes": ["Both edges belong to the majority spin.", "The remaining notes are on the crystal's structure and ground state.", "The magnetic order is undecided, since the lowest states are too close to rank with confidence.", "The gap depends on the order: in r²SCAN+U and on the same k-points, another state, with opposed spins and no net moment, has a gap that is 0.15 eV wider."]}, "run_times": {"this_property": ["HSE06 single point with band energies (9 atoms, 64 k-points, bands at 3 k-points, spin-polarised): 32 s on 16 vCPUs (AMD EPYC)."]}}